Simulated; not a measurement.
{"formula": "Li4P3", "space_group": "Pnma", "property": "electric field gradients and quadrupole couplings", "method": {"name": "r²SCAN", "program": "dft", "known_error": "In our tests on 74 crystals, 83 quadrupole couplings of various elements lay typically 10% from the measured ones, and within 25% four times in five, though small ones can be far off."}, "notes": ["The gradients are for atoms at rest. Vzz is the tensor's principal value of largest size. A coupling is the size of eQVzz/h, for the isotope's tabulated quadrupole moment Q (Stone, IAEA, INDC(NDS)-0833, 2021). A site's number counts its element's sites in the structure's order."], "caution": "Some of these results are doubtful; see the notes after them.", "structure": {"cell": {"a": 11.182, "b": 3.871, "c": 10.155}, "sites": [["Li", "4c", 0.0212, 0.25, 0.1244], ["Li", "4c", 0.0894, 0.25, 0.4322], ["Li", "4c", 0.1726, 0.25, 0.8816], ["Li", "4c", 0.3003, 0.25, 0.1472], ["P", "4c", 0.0322, 0.25, 0.6881], ["P", "4c", 0.3261, 0.25, 0.5314], ["P", "4c", 0.351, 0.25, 0.7428]], "relaxed_in": "r²SCAN", "starting_structure": "a calculated one from the Open Quantum Materials Database"}, "values": {"sites": {"Li1": {"Vzz_1e21_V_per_m2": 0.04}, "Li2": {"Vzz_1e21_V_per_m2": 0.05, "asymmetry": 0.87, "Vzz_axis": "along b", "isotope": "7Li", "quadrupole_coupling_size_MHz": 0.051, "highest_NQR_line_MHz": 0.029}, "Li3": {"Vzz_1e21_V_per_m2": -0.11, "asymmetry": 0.58, "Vzz_axis": "at 66° to its shortest bond (to P)", "isotope": "7Li", "quadrupole_coupling_size_MHz": 0.109, "highest_NQR_line_MHz": 0.057}, "Li4": {"Vzz_1e21_V_per_m2": 0.1, "asymmetry": 0.39, "Vzz_axis": "at 83° to its shortest bond (to P)", "isotope": "7Li", "quadrupole_coupling_size_MHz": 0.093, "highest_NQR_line_MHz": 0.048}, "P1": {"Vzz_1e21_V_per_m2": -7.66, "asymmetry": 0.92}, "P2": {"Vzz_1e21_V_per_m2": 7.71, "asymmetry": 0.52}, "P3": {"Vzz_1e21_V_per_m2": 5.28, "asymmetry": 0.73}}}, "ground_state": {"method": "r²SCAN", "program": "dft", "energy_above_hull_meV_per_atom": 7, "magnetic_order": "none"}, "notes_on_the_results": {"notes": ["At P1, P2 and P3, a coarser mesh of k-points may change the gradient by up to a quarter, or by 0.04 × 10²¹ V/m² where it is small.", "At Li1 the asymmetry comes out as 0.40, with Vzz along b, and 7Li's coupling and highest NQR line as 0.035 and 0.018 MHz. Only Vzz is given as a value, and it shows only that the gradient is near zero, since in a metal so small a one may be mostly the k-mesh's noise.", "Where the asymmetry is near 1, Vzz's sign and axis say little."]}, "run_times": {"this_property": ["r²SCAN single point with electric field gradients, 2 runs (28 atoms): 9 s (126 k-points) and 12 s (240 k-points) on 16 vCPUs (Intel Xeon)."]}}